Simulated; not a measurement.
{"formula": "Pt3Zn2", "space_group": "P4/mmm", "property": "relaxed structure and formation energy", "method": {"name": "r²SCAN", "program": "our DFT code", "known_error": "On alloys and other crystals with few anions or none in our tests, it missed measured formation enthalpies by 0.05 eV per atom and volumes by 1.5% on average. Its competing phases and elements may have used any of our builds. Put on one zero, their energies agreed within 0.13 meV per atom in nine of ten, but about one magnetic run in fifty ended in another state."}, "notes": ["A learned potential took the relaxation's first steps, and DFT finished it. No distortion of lower symmetry was looked for, except any that an order of spins or orbitals brings, so the crystal may be unstable against one.", "The values with spin–orbit coupling rest on a further run, with no atom moved. All the others leave it out. In our tests on six compounds, our DFT code and VASP differed by 0.01 eV per atom on average in the coupling's effect on the formation energy.", "The hull is built from a list of measured and predicted phases of these elements, in the same method. Most of those were relaxed by a learned potential and then loosely by DFT, which in a few left the potential's cell as it was.", "In our tests the cohesive energies of 22 transition metals missed by 0.4 eV per atom on average, and a compound carries its elements' errors in proportion.", "The states at the Fermi level are averaged over about 0.1 eV.", "A label such as Pt1 counts that element's sites, in the structure's order.", "The formation energy is relative to fcc Pt and hcp Zn.", "Our list of phases has no other structure of this formula, so none was compared."], "structure": {"cell": {"a": 2.821, "c": 18.074}, "sites": [["Pt", "1a", 0, 0, 0], ["Pt", "1d", 0.5, 0.5, 0.5], ["Pt", "2g", 0, 0, 0.1952], ["Pt", "2g", 0, 0, 0.3892], ["Zn", "2h", 0.5, 0.5, 0.0979], ["Zn", "2h", 0.5, 0.5, 0.294]], "relaxed_in": "r²SCAN", "before_relaxation": {"source": "a calculated one from the Alexandria database", "space_group": "P4/mmm", "cell": {"a": 2.859, "c": 18.116}, "sites": [["Pt", "1a", 0, 0, 0], ["Pt", "1d", 0.5, 0.5, 0.5], ["Pt", "2g", 0, 0, 0.195], ["Pt", "2g", 0, 0, 0.3891], ["Zn", "2h", 0.5, 0.5, 0.0977], ["Zn", "2h", 0.5, 0.5, 0.2937]]}}, "values": {"formation_energy_eV_per_atom": -0.503, "energy_above_hull_meV_per_atom": 22, "cohesive_energy_eV_per_atom": 4.5, "band_gap_eV": 0.0, "states_at_fermi_level_per_eV_per_atom": 0.39, "unenhanced_sommerfeld_coefficient_mJ_per_K2_per_mol_of_atoms": 0.93, "density_g_per_cm3": 16.54, "volume_Å3_per_atom": 14.38, "magnetic_order": "none", "formation_energy_with_spin_orbit_eV_per_atom": -0.477, "band_gap_with_spin_orbit_eV": 0.0, "states_at_fermi_level_with_spin_orbit_per_eV_per_atom": 0.4, "dimensions_of_bonding": 3, "is_polar": false, "nearest_neighbours_Å": {"Pt–Zn": 2.63, "Pt–Pt": 2.82}, "neighbours": {"Pt1": "8 Zn at 2.67 Å and 4 Pt at 2.82 Å [cuboctahedron]", "Pt2": "12 Pt (4 at 2.82 and 8 at 2.83 Å) [cuboctahedron]", "Pt3": "8 Zn (4 at 2.66 and 4 at 2.68 Å) and 4 Pt at 2.82 Å [cuboctahedron]", "Pt4": "4 Zn at 2.63 Å and 8 Pt (4 at 2.82 and 4 at 2.83 Å) [cuboctahedron]", "Zn1": "8 Pt (4 at 2.66 and 4 at 2.67 Å) and 4 Zn at 2.82 Å [cuboctahedron]", "Zn2": "8 Pt (4 at 2.63 and 4 at 2.68 Å) and 4 Zn at 2.82 Å [cuboctahedron]"}, "lowest_mixture_of_other_formulas": [{"formula": "PtZn", "space_group": "P4/mmm", "share_of_atoms": 0.6, "formation_energy_eV_per_atom": -0.632, "structure_is_from": "the Materials Project"}, {"formula": "Pt3Zn", "space_group": "Pm-3m", "share_of_atoms": 0.4, "formation_energy_eV_per_atom": -0.364, "structure_is_from": "the Materials Project"}], "energy_above_that_mixture_meV_per_atom": 22}, "notes_on_the_results": {"notes": ["The relaxed crystal is itself among the listed phases, one from Alexandria.", "No lower state came from starting with parallel or opposed spins. The first, coarse run had moments, which died in the relaxation."]}, "run_times": {"relaxation_and_ground_state": ["The learned potential PET-MAD, first guess at the structure, which DFT may not use (10 atoms): 10 s on 4 vCPUs (Intel Xeon).", "Our DFT code, r²SCAN single point, 10 runs: from 10 s (10 atoms, 242 k-points, light settings) to 27 s (20 atoms, 121 k-points, spin-polarised, light settings) on 4 vCPUs (AMD EPYC), summing to 2.6 min.", "Our DFT code, r²SCAN single point, 3 runs (20 atoms, spin-polarised, light settings): from 10 s (128 k-points) to 23 s (162 k-points) on 16 vCPUs (AMD EPYC), summing to 47 s.", "Our DFT code, r²SCAN relaxation, 3 runs (10 atoms): from 11 s to 13 s (both of those: 324 k-points, spin-polarised, 5 steps) on 16 vCPUs (AMD EPYC), summing to 35 s.", "Our DFT code, r²SCAN single point with band energies (10 atoms, 392 k-points, bands at 181 k-points): 11 s on 16 vCPUs (AMD EPYC).", "Our DFT code, r²SCAN single point with density of states (10 atoms, 162 k-points, 1,296-point k-mesh for the density of states): 20 s on 4 vCPUs (AMD EPYC).", "Our DFT code, r²SCAN+SOC single point with density of states (10 atoms, 162 k-points, 1,296-point k-mesh for the density of states): 22 s on 16 vCPUs (AMD EPYC).", "Together these used 43 vCPU-minutes."]}}